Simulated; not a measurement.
{"formula": "Tl2LaCeSe4", "space_group": "P2/m", "property": "band gap", "method": {"name": "HSE06, without phonons or spin–orbit coupling", "program": "dft", "known_error": "We have no test on such magnets, and in our tests on 44 magnetic insulators of 3d metals HSE06 missed the measured gap by 0.7 eV on average."}, "notes": ["The least direct gap is taken within one spin.", "Spin–orbit coupling, which is left out, may narrow this gap.", "In our tests on 202 insulators with thallium, it took 0.15 eV off the gap in the median, and up to 1.0.", "HSE06 with spin–orbit coupling isn't set up here for magnets.", "Coordinates of k are in the reciprocal axes of the conventional cell.", "The remaining notes are on the crystal's structure and ground state.", "r²SCAN leaves the 4f electron of trivalent Ce at the Fermi level, which can make an insulator a metal. A partly filled 4f shell has several states in r²SCAN, and a calculation can end in one that is up to 0.1 eV per atom above the lowest.", "r²SCAN+rVV10 can choose the wrong magnetic order, or give one to a crystal that really has none."], "caution": "The crystal's structure or ground state is in some doubt; see the notes after the results.", "structure": {"cell": {"a": 7.555, "b": 4.362, "c": 8.016, "beta": 108.31}, "sites": [["Tl", "1a", 0, 0, 0], ["Tl", "1e", 0.5, 0.5, 0], ["La", "1f", 0, 0.5, 0.5], ["Ce", "1g", 0.5, 0, 0.5], ["Se", "2m", 0.2406, 0, 0.7144], ["Se", "2n", 0.2646, 0.5, 0.2866]], "relaxed_in": "r²SCAN+rVV10", "starting_structure": "a calculated one from the Alexandria database"}, "values": {"band_gap_eV": 2.02, "gap_type": "between opposite spins", "valence_top_at": "zone-boundary point k = (0, 0, 0.5)", "conduction_bottom_at": "zone-boundary point k = (0.5, 0.5, −0.5)", "least_direct_gap_eV": 2.22, "least_direct_gap_at": "zone-boundary point k = (0, 0, 0.5)", "band_gap_with_spin_orbit_eV": null}, "ground_state": {"method": "r²SCAN+rVV10", "program": "dft", "energy_above_hull_meV_per_atom": 0, "band_gap_eV": 0.91, "magnetic_order": "ferromagnetic", "kind_of_order_is_decided_in_this_method": false}, "notes_on_the_results": {"notes": ["The valence top is in the minority spin, and the conduction bottom in the other.", "The remaining notes are on the crystal's structure and ground state.", "The magnetic order is undecided, since the lowest states are too close to rank with confidence.", "The magnetic order is in doubt, since the runs that ranked the orders may have filled the orbitals differently."]}, "run_times": {"this_property": ["HSE06 single point with band energies (8 atoms, 45 k-points, bands at 7 k-points, spin-polarised): 2.6 min on 16 vCPUs (AMD EPYC)."]}}